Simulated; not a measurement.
{"formula": "CaSeO4", "space_group": "I4_1/a", "property": "point defect", "of": {"defect": "Li on Ca's site"}, "method": {"name": "r²SCAN supercell at one k-point, searched from several starting structures in PBEsol, corrected for its size, and set against HSE06's band edges", "program": "VASP 6.6.1, with our DFT code for the band edges and the permittivity, and pydefect 0.10.1 for the correction", "known_error": "Twenty-four acceptors' levels were 0.26 eV from measured ones on average, and mostly too deep, and localised holes were up to 0.8 eV too deep; formation energies were 0.5 eV off for Schottky and Frenkel pairs, nearly all in halides, and a like calculation of neutral oxygen vacancies was 0.8 eV off."}, "notes": ["Charges from +1 to −1 were calculated, in a supercell of 60 atoms whose images lie 9.9 Å apart. There, at one mean-value k-point, away from Γ, VASP relaxed 13 defect structures with PBEsol, and then, with r²SCAN, the best at each charge that the defect held. A relaxation stops, often at its first step in the second functional, once it is predicted to gain under 4 meV more in the first or 8 meV in the second, and that gain is counted. One that runs out of steps may have up to 50 meV left. The size correction (after Kumagai and Oba) uses a static permittivity of 8.7 to 10.1 by axis.", "This Li has no valence electron left to give once the defect's charge is −1, so at +1 the further holes are on the host's atoms. Only the nearest neighbours are listed, so longer bonds may be left out. HSE06 often makes so wide a gap too narrow, by a few tenths of an eV or, in the widest, by over 2 eV, so levels may lie further from one edge or both than is given, and one just inside the true gap may be missed. The edges' error also passes into the formation energies of charged states, and of those with a shallow or localised carrier.", "The remaining notes are on the crystal's structure and ground state.", "The gap in r²SCAN is typically 20 to 30% too narrow, by our tests."], "caution": "Some of these results are doubtful; see the notes after them.", "values": {"host_band_gap_eV": 5.78, "stable_charges": [1, 0, -1], "transition_levels": [{"charges": "+1/0", "above_valence_band_eV": null, "below_conduction_band_eV": null}, {"charges": "0/-1", "above_valence_band_eV": 1.49, "below_conduction_band_eV": 4.28, "kind": "hole localised at the defect"}], "formation_energy_with_fermi_level_at_valence_band_top_eV": {"+1": 1.63, "0": 2.4, "-1": 3.89}, "formation_energy_with_fermi_level_in_mid_gap_eV": 1.0, "growth_for_these_energies": {"chemical_potentials_from_elements_at_0_K_eV": {"Li": -3.55, "Ca": -7.0}, "in_equilibrium_with": ["solid CaSeO₃ from the Materials Project", "solid Ca₂(Se₂O₅)(SeO₃) from the Materials Project", "solid Li₂SeO₄ from the Materials Project"]}, "unpaired_electrons": {"+1": 0, "0": 1, "-1": 0}, "capture_of_a_carrier": {"charge_before": 0, "captures": "electron", "zero_phonon_line_eV": 4.28, "relaxation_energy_eV": 1.38, "mean_phonon_energy_meV": 63, "huang_rhys_factor": 21.9, "classical_barrier_to_nonradiative_capture_eV": 1.53, "emission_peak_if_radiative_eV": 2.9, "emission_width_at_300_K_eV": 0.76}}, "structure": {"origin_choice": 2, "cell": {"a": 5.055, "c": 11.631}, "sites": [["Ca", "4a", 0, 0.25, 0.125], ["Se", "4b", 0, 0.25, 0.625], ["O", "16f", 0.1319, 0.009, 0.7014]], "relaxed_in": "r²SCAN", "starting_structure": "a calculated one from the Materials Project"}, "ground_state": {"method": "r²SCAN", "program": "our DFT code", "energy_above_hull_meV_per_atom": 0, "magnetic_order": "none"}, "notes_on_the_results": {"notes": ["Aligned by the mean electrostatic potential, HSE06's valence-band top lies 0.84 eV below r²SCAN's, and its conduction-band bottom 0.50 eV above r²SCAN's, whose gap is 4.44 eV with the supercell's settings. Unless it is said below, a deep level stays put while those edges move, so its depth changes by that edge's shift.", "The level (+1/0) isn't settled, since if the localised hole comes out too deep, it comes out too near the valence band. The crossing (+1/−1) doesn't depend on that, and lies 1.13 eV above the valence-band top. At the level (0/−1) the hole is localised on a single O (one with 1 Ca, 1 Li and 1 Se neighbours). Its energy is taken from the orbital that it empties, in the distorted cell with that orbital filled, since r²SCAN would spread it out, and moves with the valence-band top from r²SCAN to HSE06.", "At a charge of −1, it has 5 O at 2.14 to 2.59 Å, where Ca had 8 O at 2.44 to 2.50 Å (of which 3 O are now 2.69 to 2.96 Å away), and lies 0.4 Å off the site. At a charge of +1, it has 5 O at 1.99 to 2.51 Å, where Ca had 8 O at 2.44 to 2.50 Å (of which 3 O are now 2.79 to 2.94 Å away), and lies 0.6 Å off the site, and one O atom has moved 1.1 Å off its site, and two O have formed a bond of 1.44 Å. At a charge of 0 the defect has the localised hole. 73% of its orbital is on one O, with 11% on another O nearby. The first O's bond to Se, of 1.65 Å, lengthens by 0.09 Å, its bond to Li, of 2.21 Å, lengthens by 0.62 Å, and its bond to Ca, of 2.45 Å, lengthens by 0.17 Å. The O moves 0.21 Å relative to those neighbours.", "By these energies the crystal can't form from O₂ at 1000 K and 1 bar (−1.10 eV for O), so the growth that needs the least of that gas is taken, whether or not it is the best.", "At a charge of 0 the defect can capture an electron from the conduction-band bottom, which frees 4.28 eV. The atoms then move, by 3.4 amu^½ Å in mass-weighted distance, and give 1.38 eV to phonons, so the emission peaks at 2.90 eV. Of that relaxation, 0.42 eV is the correction for the cell's size, mostly for the ions' polarisation beyond it. The motion and its forces are only those within the cell. By the forces that set off that motion, the phonons' mean energy is 63 meV, and so the Huang–Rhys factor is 22. That makes the band 0.70 eV wide at half its height in the cold, and 0.76 eV at 300 K. The two states' parabolas cross 1.5 eV up, which is the classical barrier to capture without light. Any error in HSE06's gap passes into these energies. Stiff modes rule the phonons' mean energy, so the Huang–Rhys factor is a lower bound. The electron is taken from its band's edge, though by this method it first traps itself in this crystal, by 1.21 eV, which would lower the zero-phonon line by as much. In our tests in GaN, this method's emission peaks were 0.15 to 0.9 eV too low.", "By this method a hole also traps itself in the perfect crystal, by 0.82 eV, so no more than the rest of its depth binds it to the defect.", "These numbers aren't settled, and are only for information. Counted from the valence-band top, the runs put the level (+1/0) at 0.76 eV.", "With the Fermi level less than 1.89 eV below the conduction-band bottom its energy is below zero, so it would form until it had pushed the Fermi level back.", "Another form of this crystal is 1 meV per atom lower, so this one may be unstable to a distortion that this supercell can't hold."]}, "run_times": {"this_property": ["Our DFT code, r²SCAN single point (12 atoms, 75 k-points): 6 s on 4 vCPUs (AMD EPYC).", "Our DFT code, HSE06 single point with band energies (12 atoms, 32 k-points, bands at 1 k-point): 21 s on 16 vCPUs (AMD EPYC).", "Our DFT code, r²SCAN single point with band energies (12 atoms, 128 k-points, bands at 4 k-points): 9 s on 4 vCPUs (AMD EPYC).", "Our DFT code, r²SCAN DFPT Γ-point phonons, permittivity and Born charges with their ground state (12 atoms, 75 k-points, further k-points of its own for the field's response): 24 s on 16 vCPUs (Intel Xeon).", "pydefect, finite-size charge corrections, 22 runs: 2 to 4 s each on 4 vCPUs, summing to 51 s.", "Its runs, timed or not, include those on the perfect crystal, and any on an element, but not those behind its hull of competing phases."]}}